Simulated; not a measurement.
{"formula": "CaIn5Bi2", "space_group": "Pbam", "property": "plasma frequency and Fermi velocity", "method": {"name": "r²SCAN+rVV10", "program": "The DFT code and BoltzTraP2 26.3.1", "known_error": "In our tests on 28 metals, its plasma frequencies missed the measured ones by 13% in the median and were mostly too high, most of all in the magnets Fe and FeSn, at 1.7 and 2.6 times the measured."}, "notes": ["The sums over the Fermi surface are at 300 K, without spin–orbit coupling. The plasma frequency is Drude's, unscreened. All electrons are taken to have one mean free path λ, which isn't calculated. Correlations that make electrons heavier are left out."], "caution": "Some of these results are doubtful; see the notes after them.", "values": {"plasma_frequency_eV": 4.13, "rms_fermi_velocity_1e5_m_per_s": 7.05, "resistivity_times_mean_free_path_1e-16_ohm_m2": 21.9, "lowest_plasma_frequency_eV": 3.24, "highest_plasma_frequency_eV": 4.94, "resistivity_times_mean_free_path_along_best_axis_1e-16_ohm_m2": 16.8, "resistivity_times_mean_free_path_along_worst_axis_1e-16_ohm_m2": 31.2}, "structure": {"cell": {"a": 7.046, "b": 14.227, "c": 4.421}, "sites": [["Ca", "2a", 0, 0, 0], ["In", "2c", 0, 0.5, 0], ["In", "4g", -0.0343, 0.2396, 0], ["In", "4h", 0.2173, 0.3732, 0.5], ["Bi", "4h", 0.2488, 0.6317, 0.5]], "relaxed_in": "r²SCAN+rVV10", "starting_structure": "a calculated one from the Alexandria database"}, "ground_state": {"method": "r²SCAN+rVV10", "program": "dft", "energy_above_hull_meV_per_atom": 64, "magnetic_order": "none"}, "notes_on_the_results": {"notes": ["The plasma frequency is 4.94 eV along c, 4.03 along a and 3.24 along b, with a root mean square of 4.13. On their own k-mesh, these sums have 0.36 states per eV and atom at the Fermi level.", "The resistivity times λ is 16.8 × 10⁻¹⁶ Ω m² along c, 22.1 along a and 31.2 along b, with a harmonic mean of 21.9.", "A check of the slopes at some points suggests that the interpolation makes the plasma frequency about 4% too low."]}, "run_times": {"this_property": ["r²SCAN+rVV10 single point with band energies, 21 runs (16 atoms, 96 k-points): from 24 s (bands at 96 k-points) to 3.8 min (bands at 1,522 k-points) on 16 vCPUs, summing to 26 min.", "BoltzTraP2, band interpolation and Boltzmann transport, 5 runs (16 atoms): from 5 s (9 bands, 42 irreducible k-points) to 16 s (10 bands, 1,425 irreducible k-points) on 4 vCPUs, summing to 40 s.", "BoltzTraP2, band interpolation and Boltzmann transport, 2 runs (16 atoms, 10 bands): 64 s (3,913 irreducible k-points) and 6.6 min (10,659 irreducible k-points) on 32 vCPUs.", "Together these used 11 vCPU-hours."]}}